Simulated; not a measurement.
{"formula": "InAsF6", "space_group": "R-3", "property": "point defect", "of": {"defect": "S on F's site"}, "method": {"name": "r²SCAN supercell at one k-point, searched from several starting structures in PBEsol, corrected for its size, and set against HSE06's band edges", "program": "VASP 6.6.1, with our DFT code for the band edges and the permittivity, and pydefect 0.10.1 for the correction", "known_error": "Twenty-four acceptors' levels were 0.26 eV from measured ones on average, and mostly too deep; formation energies were 0.5 eV off for Schottky and Frenkel pairs, nearly all in halides, and a like calculation of neutral oxygen vacancies was 0.8 eV off."}, "notes": ["Charges from +1 to −1 were calculated, in a supercell of 64 atoms whose images lie 10.0 Å apart. There, at one mean-value k-point, away from Γ, VASP relaxed nine defect structures with PBEsol, and then, with r²SCAN, the best at each charge that the defect held. A relaxation stops, often at its first step in the second functional, once it is predicted to gain under 4 meV more in the first or 8 meV in the second, and that gain is counted. One that runs out of steps may have up to 50 meV left. The size correction (after Kumagai and Oba) uses a static permittivity of 14 to 29 by axis.", "Only the nearest neighbours are listed, so longer bonds may be left out.", "The remaining notes are on the crystal's structure and ground state.", "The gap of a halide in r²SCAN is typically 25 to 35% too narrow, by our tests."], "caution": "Some of these results are doubtful; see the notes after them.", "values": {"stable_charges": null, "transition_levels": null, "formation_energy_with_fermi_level_at_valence_band_top_eV": null, "formation_energy_with_fermi_level_in_mid_gap_eV": null}, "structure": {"cell": {"a": 7.447, "c": 7.561}, "sites": [["In", "3a", 0, 0, 0], ["As", "3b", 0, 0, 0.5], ["F", "18f", 0.0593, 0.2128, 0.6344]], "relaxed_in": "r²SCAN", "starting_structure": "a calculated one from the Materials Project"}, "ground_state": {"method": "r²SCAN", "program": "our DFT code", "energy_above_hull_meV_per_atom": 279, "magnetic_order": "none"}, "notes_on_the_results": {"notes": ["The band edges are HSE06's, by our DFT code, 4.8 eV apart. Aligned by the mean electrostatic potential, HSE06's valence-band top lies 0.35 eV below r²SCAN's, and its conduction-band bottom 0.50 eV above r²SCAN's, whose gap is 3.94 eV with the supercell's settings. Unless it is said below, a deep level stays put while those edges move, so its depth changes by that edge's shift.", "The defect's levels aren't settled, since at a charge of +1 the whole cell rearranged. Started from the same rearrangement, the perfect supercell gains nothing that matters in PBEsol, so the rearrangement is the defect's own, and reaches too far for this cell.", "The study goes on without counting those runs of the defect, so none of the numbers below is settled. That leaves no calculated state at a charge of +1, though one there may be stable. It may lie far lower, so any formation energy below may be far too high, and any charge beyond those that were calculated is a guess. As the Fermi level rises through the gap, the defect's charge goes from 0 to −1. (0/−1) lies 1.94 eV above the valence-band top and 2.84 eV below the conduction-band bottom. A missing state could only deepen the acceptor level.", "At a charge of −1, it has 1 As at 2.14 Å, where F had 1 As at 1.74 Å, and lies 0.4 Å off the site, and one In atom has moved 0.7 Å towards the defect's site. At a charge of 0, with one unpaired electron and 84% of the atoms' spin on one In and one S, it has 1 As at 2.21 Å and 1 In at 2.55 Å, where F had 1 As at 1.74 Å, and lies 0.3 Å off the site.", "Formation energy, not settled: 0.95 eV with the Fermi level in mid-gap (1.40 eV at the valence-band top and −1.44 eV at the conduction-band bottom), under the conditions of growth that favour the defect most, with chemical potentials, counted from the elements at 0 K, of 0.00 eV for S and −2.89 eV for F, in equilibrium with elemental S, solid AsF₃ from the Materials Project and solid As₂S₃ from the Materials Project. Where the energy is below zero, the defect would form until it had moved the Fermi level. These energies put the crystal 279 meV per atom above its competing phases of other formulas, so it is taken as level with them, which narrows the chemical potentials' range or fixes them.", "At a charge of 0 the defect can capture an electron from the conduction-band bottom, which frees 2.84 eV. Its luminescence isn't settled, since its levels aren't, so these numbers are only for information. The atoms then move, by 10.7 amu^½ Å in mass-weighted distance, and give 1.34 eV to phonons, so the emission peaks at 1.50 eV. Of that relaxation, 0.56 eV is the correction for the cell's size, mostly for the ions' polarisation beyond it. The motion and its forces are only those within the cell. By the forces that set off that motion, the phonons' mean energy is 33 meV, and so the Huang–Rhys factor is 40. That makes the band 0.50 eV wide at half its height in the cold, and 0.66 eV at 300 K. The two states' parabolas cross 0.42 eV up, which is the classical barrier to capture without light. Any error in HSE06's gap passes into these energies.", "At a charge of +1 at least one starting structure didn't settle, or rearranged the whole cell, and is left out.", "These further numbers aren't settled. A state at a charge of +1 isn't counted, since the whole cell rearranged. If it is counted, then by r²SCAN's own states, at +1, 0 and −1, (+1/−1) lies 2.19 eV above the valence-band top."]}, "run_times": {"this_property": ["Our DFT code, r²SCAN single point, 2 runs (8 atoms): 5 s (81 k-points) and 8 s (320 k-points) on 4 vCPUs (AMD EPYC).", "Our DFT code, HSE06 single point with band energies (8 atoms, 54 k-points, bands at 2 k-points): 19 s on 16 vCPUs (AMD EPYC).", "Our DFT code, r²SCAN single point with band energies (8 atoms, 160 k-points, bands at 4 k-points): 5 s on 4 vCPUs (AMD EPYC).", "Our DFT code, r²SCAN DFPT Γ-point phonons, permittivity and Born charges with their ground state (8 atoms, 81 k-points, further k-points of its own for the field's response): 23 s on 16 vCPUs (AMD EPYC).", "pydefect, finite-size charge corrections, 10 runs: 2 to 3 s each on 4 vCPUs (AMD EPYC), summing to 23 s.", "Its runs, timed or not, include those on the perfect crystal, and any on an element, but not those behind its hull of competing phases."]}}